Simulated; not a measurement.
{"formula": "Co3Al2Si3O12", "space_group": "Ia-3d", "property": "relaxed structure and ground state", "method": {"name": "revPBE", "program": "dft", "in_general": "The crystal is relaxed with density functional theory in a plane-wave PAW code, using revPBE, a GGA functional, with spin. DFT starts from a learned potential's guess (PET-MAD or PET-OMat) where that lies near the starting structure, and from the starting structure too where the guess goes far. A few collinear magnetic orders are tried wherever a moment survives, and the relaxation keeps the starting symmetry unless such an order lowers it. All this is at 0 K, for perfectly ordered crystals, without zero-point energy, spin–orbit coupling, a Hubbard U or long-range dispersion forces."}, "values": {"volume_Å3_per_atom": 9.86, "density_g_per_cm3": 4.27, "formation_energy_eV_per_atom": -1.983, "band_gap_eV": 1.16, "least_direct_gap_eV": 1.16, "magnetic_order": "antiferromagnetic", "net_spin_moment_μB_per_formula_unit": 0.0, "largest_atomic_spin_moment_μB": 2.57}, "structure": {"cell": {"a": 11.642}, "sites": [["Co", "24c", 0.125, 0, 0.25], ["Al", "16a", 0, 0, 0], ["Si", "24d", 0.375, 0, 0.25], ["O", "96h", 0.0337, 0.0505, 0.653]], "relaxed_in": "revPBE", "starting_structure": "a measured one from the Crystallography Open Database", "before_relaxation": {"space_group": "Ia-3d", "cell": {"a": 11.46}, "sites": [["Co", "24c", 0.125, 0, 0.25], ["Al", "16a", 0, 0, 0], ["Si", "24d", 0.375, 0, 0.25], ["O", "96h", 0.0336, 0.0512, 0.6529]]}}, "measured": ["Measured at an unlisted temperature: a = 11.460 Å (Ross et al., American Mineralogist 81, 61, 1996; COD 9001715). The relaxed volume is 4.8% larger. In the measured cell, the relaxed fractional coordinates put every atom within 0.01 Å of its measured place."], "notes_on_the_results": {"notes": ["Relaxed Co₃Al₂Si₃O₁₂: space group Ia-3d, 80 atoms in the primitive cell, 9.86 Å³ per atom, 4.27 g/cm³", "Neighbours: Co has 8 O (4 at 2.24 and 4 at 2.38 Å). Al has 6 O at 1.92 Å [AlO₆ octahedron]. Si has 4 O at 1.66 Å [SiO₄ tetrahedron, angles 100 to 114°]. O has 1 Si at 1.66 Å, 1 Al at 1.92 Å (Si–O–Al 131°) and 2 Co at 2.24 and 2.38 Å. The shortest Co–Si distance is 2.91 Å, Co–Al 3.25 Å, Al–Si 3.25 Å, Co–Co 3.56 Å and Si–Si 3.56 Å.", "Formation energy: −1.983 eV per atom, from ferromagnetic hcp Co (space group P6_3/mmc), fcc Al (space group Fm-3m), Si (space group Fd-3m) and O₂ molecules.", "Magnetism: antiferromagnetic, with no net moment. Spins are parallel out to 3.56 Å, and opposed in all of the Co–Co pairs at 5.45 Å and in all at 5.82 Å. The moments within atomic spheres, whose radii are about 0.4 of each atom's shortest bond and so grow with it, are Co ±2.57, O ±0.06 μB.", "This is the lowest state found from 22 collinear starts. On the structure relaxed from parallel spins, rougher runs with fewer k-points give the states these energies in meV per Co, by the share of Co–Co pairs that are opposed: this order (none at 3.56 Å, all at 5.45 Å and half at 6.51 Å), −4.0; half at 3.56 Å, half at 5.45 Å and all at 6.51 Å, −0.4; 1/3 at 3.56 Å, 2/3 at 5.45 Å and half at 6.51 Å, −0.4; 1/4 at 3.56 Å, half at 5.45 Å and half at 6.51 Å, −0.3; parallel, 0. With the full k-points, and relaxed only where that promised a gain, this state lies 4.0 meV per Co below parallel spins. Relaxing this order promised next to no gain, so its structure is the one to which the parallel start relaxed. The list leaves out further states, from +0.6 up.", "Band gap (revPBE): 1.16 eV, direct, at H."]}, "run_times": {"this_calculation": ["The learned potential PET-OMat, first guess at the structure, which DFT may not use (80 atoms): 12 s on 4 vCPUs (Intel Xeon).", "revPBE single point, 10 runs (spin-polarised): from 13 s (80 atoms, 2×2×2 k-mesh, light settings) to 82 s (160 atoms, 4 k-points, light settings) on 16 vCPUs, summing to 5.4 min.", "revPBE single point, 15 runs (80 atoms, 2×2×2 k-mesh, light settings): from 20 s to 46 s (spin-polarised) on 4 vCPUs, summing to 9.1 min.", "revPBE relaxation (80 atoms, 3×3×3 k-mesh, spin-polarised, 6 steps): 38 s on 16 vCPUs (Intel Xeon).", "revPBE single point with band energies, 2 runs (80 atoms, 4×4×4 k-mesh, spin-polarised): 50 s (bands at 2 k-points) and 98 s (bands at 8 k-points) on 16 vCPUs (Intel Xeon).", "Together these used 2.9 vCPU-hours."]}}